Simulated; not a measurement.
{"formula": "Ba4Zr3O10", "space_group": "I4/mmm", "property": "point defect", "of": {"defect": "Zr vacancy", "site": ["Zr", "4e", 0, 0, 0.1399]}, "method": {"name": "HSE06 supercell at one k-point, with the atoms held where r²SCAN left them after a search in PBEsol, and corrected for its size", "program": "VASP 6.6.1, with our DFT code for the band gap and the permittivities, and pydefect 0.10.1 for the correction", "known_error": "This sort of defect wasn't checked systematically, but donors' levels deeper than 0.1 eV were 0.3 eV from measured ones on average, and anion vacancies' 0.5 eV; it binds localised holes less deeply than our study in r²SCAN, by up to 2 eV in the widest gaps."}, "notes": ["Only the nearest neighbours are listed, so longer bonds may be left out.", "The remaining notes are on the crystal's structure and ground state.", "The gap in r²SCAN is typically 20 to 30% too narrow, by our tests."], "caution": "Some of these results are doubtful; see the notes after them.", "values": {"host_band_gap_eV": 4.69, "stable_charges": null, "transition_levels": [{"charges": "+2/0", "above_valence_band_eV": null, "below_conduction_band_eV": null}, {"charges": "0/-2", "above_valence_band_eV": 1.36, "below_conduction_band_eV": 3.33}, {"charges": "-2/-4", "above_valence_band_eV": 1.82, "below_conduction_band_eV": 2.86}]}, "structure": {"cell": {"a": 4.204, "c": 30.258}, "sites": [["Ba", "4e", 0, 0, 0.2963], ["Ba", "4e", 0, 0, 0.4311], ["Zr", "2a", 0, 0, 0], ["Zr", "4e", 0, 0, 0.1399], ["O", "4c", 0, 0.5, 0], ["O", "4e", 0, 0, 0.0695], ["O", "4e", 0, 0, 0.2089], ["O", "8g", 0, 0.5, 0.139]], "relaxed_in": "r²SCAN", "starting_structure": "a calculated one from the Alexandria database"}, "ground_state": {"method": "r²SCAN", "program": "our DFT code", "energy_above_hull_meV_per_atom": 0, "magnetic_order": "none"}, "notes_on_the_results": {"notes": ["Charges from +2 to −4 were calculated, in a supercell of 85 atoms whose images lie 9.4 Å apart. There, at one mean-value k-point, away from Γ, VASP relaxed 56 defect structures with PBEsol, and then, with r²SCAN, the best at each charge that the defect held. A relaxation stops, often at its first step in the second functional, once it is predicted to gain under 4 meV more in the first or 8 meV in the second, and that gain is counted. One that runs out of steps may have up to 50 meV left. The size correction (after Kumagai and Oba) uses a static permittivity of 28 to 47 by axis. Of two sites it is on the one that is lowest at a charge of −4, by 0.16 eV in PBEsol. Its other charges were started only there, and on another site its levels may differ.", "VASP then ran HSE06 on seven of the defect's structures and on the perfect cell, with the atoms held. Those are the states that were stable in r²SCAN or might become so, and the hybrid hasn't tested any other charge. The valence-band top is the perfect cell's highest level, moved by r²SCAN's step from its k-point to the true top, and the gap of 4.7 eV is HSE06's by our DFT code.", "The study in r²SCAN has these doubts. At a charge of +2, but for the move of the valence-band top to HSE06's, holes are bound hardly more deeply than in the perfect crystal, if at all, and may lie on the host. So that charge isn't counted. By this method a hole also traps itself in the perfect crystal, by 0.51 eV, so no more than the rest of its depth binds it to the defect. Whether a charge more positive than 0 is stable isn't known, since that turns on an energy that this method can't give. The hybrid ran only on its structures, so a level beside a charge of +2 isn't settled here either.", "As the Fermi level rises through the gap, the defect's charge seems to go from +2 to 0, then −2, then −4. (+2/0) isn't settled: at a charge of +1, its electron might trap itself in so polar a crystal, and no distortion that would trap it was calculated. Whatever that state's energy, the charges +2 and 0 cross 0.92 eV above the valence-band top and 3.77 eV below the conduction-band bottom. The charge of 0 may not be stable at all, since the state at a charge of +1 may lie lower. (0/−2) lies 1.36 eV above the valence-band top and 3.33 eV below the conduction-band bottom. It takes more than one electron at once (negative U), and there the charge −1 lies 0.18 eV higher. (−2/−4) lies 1.82 eV above the valence-band top and 2.86 eV below the conduction-band bottom. It takes more than one electron at once (negative U), and there the charge −3 lies 0.20 eV higher.", "Counting from the valence-band top, the study from r²SCAN's energies, in the same gap, has (+2/0) unsettled at 1.00 eV; (0/−2) at 1.40 eV; (−2/−3) unsettled at 1.50 eV; (−3/−4) at 1.88 eV. That study's energy at a charge of −3 isn't plain r²SCAN's, whose self-interaction tends to spread a carrier. The trapped hole's energy is taken from its orbital, as calculated in the same structure without that carrier. Not all of that study's levels are settled.", "At a charge of −4, its 6 nearest O (at first 2.09 to 2.13 Å away) move by 0.2 to 0.4 Å outwards. At a charge of −2, one O atom nearby moves 2.9 Å, and then has 1 O at 1.46 Å. At a charge of 0, one O atom nearby moves 1.9 Å, into the empty site, and then has 2 O at 1.48 Å. At a charge of +2, one O atom nearby moves 1.4 Å towards the site, and then has 1 O at 1.40 Å, while one other O atom moves 1.3 Å towards the site, and 4 atoms have between them formed 2 O–O bonds of 1.39 Å.", "At a charge of −1, HSE06 leaves a force of 2.1 eV/Å, net of any in the perfect cell, on an atom of a localised state that misses being stable by 0.18 eV, so that state might gain up to some tenths of an eV by relaxing. With self-interaction taken out, the study in r²SCAN traps a hole 1.88 eV from the valence-band top, at a charge of −3. Methods can differ by half an eV or more on such a carrier, even on one structure.", "At a charge of −2 at least one starting structure didn't settle, or rearranged the whole cell, and is left out. At a charge of −2 or above, the vacancy's holes can bond the anions around it in many ways. So further starting structures brought those anions together, or moved one towards the empty site. The most promising new structures, if any, were also relaxed in r²SCAN, and count where it finds them clearly lower. A still lower one isn't ruled out.", "HSE06 often makes so wide a gap too narrow, by a few tenths of an eV or, in the widest, by over 2 eV, so levels may lie further from one edge or both than is given, and one just inside the true gap may be missed."]}, "run_times": {"this_property": ["Our DFT code, r²SCAN single point (17 atoms, 49 k-points): 16 s on 4 vCPUs (Intel Xeon Platinum 8124M).", "Our DFT code, HSE06 single point with band energies (17 atoms, 25 k-points, bands at 3 k-points): 31 s on 16 vCPUs (AMD EPYC).", "Our DFT code, r²SCAN single point with band energies (17 atoms, 81 k-points, bands at 4 k-points): 5 s on 16 vCPUs (AMD EPYC).", "Our DFT code, r²SCAN DFPT Γ-point phonons, permittivity and Born charges with their ground state (17 atoms, 49 k-points, further k-points of its own for the field's response): 30 s on 16 vCPUs (AMD EPYC).", "pydefect, finite-size charge corrections, 58 runs: 2 to 7 s each on 4 vCPUs, summing to 2.7 min.", "Its runs, timed or not, include those on the perfect crystal, and the semilocal search for the defect's structures."]}}